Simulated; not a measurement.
{"what": "Modifying a surface, as before an etch: OH replaced by Br, on a rearranged form of hydroxylated hexagonal La₂O₃(0001), with OH", "coverage": "9 exchanges in the cell, which is 7.5 per nm², or 1 for each (1×1) cell of the unreconstructed face", "series": "The coverage changes, through 1, 3, 6, 9 and 12 in the cell.", "method": "Plane-wave PAW DFT in our DFT code, with a smooth cutoff centred on 570 eV, a Γ-centred 2×2 mesh, a dipole correction, and Gaussian smearing of 0.02 eV, extrapolated to zero. Slabs and gases were relaxed in r²SCAN+rVV10. RPBE, rev-vdW-DF2 and HSE06 are single points on the r²SCAN+rVV10 structures and lattice, and of those only rev-vdW-DF2 has dispersion. The cell keeps the untreated lattice, so a modified layer can be strained. Energies have no zero-point, thermal or spin–orbit terms, and none is a barrier. Each slab's energy had a search for lower electronic states, spin-polarised ones included (a lighter one in HSE06). Each gas is the lowest of a few shapes, in each functional's own lowest spin, which needn't be the measured ground state.", "starting_surface": "La₃₆H₁₂O₆₀, over 120.3 Å². The slab was cut from the bulk crystal, with 2 layers of five planes, of which the lowest is held. Water was split on it, at places that were sought with the learned potential PET-MAD and ranked in r²SCAN+rVV10. Its top layer is an oxyhydroxide, with one OH in twelve buried. Its back is bare and relaxed. The ending has many forms. This is the lowest that a search found in this cell, and an adsorbate may bring about a lower one. All that, and any count in its name, describes the surface as it was first made. A further search with nothing added, on learned potentials and then in DFT, found a rearranged form, which is the start here. Its energy against the first, in eV a cell, is -0.18 in r²SCAN+rVV10, +0.01 in RPBE and -0.14 in rev-vdW-DF2. Back bonds broken: none. New ones: none. A real surface needn't have this form.", "search": "Basin hopping with short anneals, on the learned potentials PET-MAD-XS and PET-MAD-S (1.6), which have no spin, tried 11,486 structures, with the added atoms on the surface, in its bonds and beneath it. From the lowest, 400 more were tried on another learned potential. The lowest from a search that began on the surface as it was first made was a start and a candidate too. The lowest structures at a neighbouring coverage (after a further search) and with other added elements were also tried here, first on a learned potential. The structure shown was missed by this coverage's own search, and found by a further search from a neighbouring coverage's lowest. The surface's own atoms could move, but none was added or lost beyond the exchange, which fixes only the net composition. A structure didn't count if a molecule had come off (but for a hydride that hydrogen bonds hold), if two like added atoms had bonded, if one lay among the held atoms, or if it stood over 6 Å above the starting top. DFT calculated 26 of them and relaxed 22, with PET-MAD-S choosing the optimiser's steps. The lowest in this cell needn't be the real surface's form, nor one that it can reach.", "known_errors": "This surface's values haven't been checked against measurements. On elemental metals, r²SCAN+rVV10 overbound 14 measured adatoms by a mean 12% of their bonds (0.41 eV), and RPBE erred by 5%. Against nine measured enthalpies of reactions among main-group gases, the bare electronic energies were off by a mean 2% (0.16 eV) in r²SCAN+rVV10, 8% in RPBE, 5% in rev-vdW-DF2 and 2% in HSE06. Against four of tungsten's fluorides, which also lack spin–orbit coupling, r²SCAN+rVV10 overbound by a mean 7% (0.9 eV). Removal energies haven't been checked against measurements, and aren't etch rates. They can jump by several eV between coverages, with how well the hole heals. Of about 1,600 whose remaining atoms another calculation also reached, a fifth were over 10% lower with the rest in its lowest known form. RPBE's removal energies can be far below the others'. In one test each on Si, TiN and HfO₂, relaxing the slabs in RPBE at its own volume raised them by 1, 5 and 19% (up to 0.65 eV), which closed under a fifth of that difference. A second search, twice as hard and from another seed, ended over 0.05 eV a cell above or below the first in 3 of 78 plain overlayers, and in 33 of 76 rebuilt layers. Those 33 differed by a median 3% of the mean reaction energy (0.04 eV), and four by over 10%. On the same structures and one k-point, VASP differed from our DFT code by a mean 0.7% in both 173 reaction energies (0.01 eV) and 100 removal energies (0.03 eV). Lower structures can still have been missed. A rebuilt layer's shift of levels depends on the structure that its search ended in, which all the methods share. In 76 such layers a second search moved it by a mean 22% (0.24 eV) in r²SCAN+rVV10, and by up to 2 eV, with a change of sign. It moved 78 plain overlayers' shifts by a mean 4%, and seven of those by 0.05 to 0.5 eV.", "lowest_structure_in_r²SCAN+rVV10": "Back bonds broken in the cell, besides those of the atoms that were exchanged: 14 (6 of them to the starting surface's bridging OH, NHₓ or F). Added atoms that lie beneath a neighbour: 4. Atoms other than H, N, O, S and halogens that lie over 1.2 Å from the starting places that they best match: 9 La (up to 4.5 Å; 4 lifted by over 1.5 Å, and at most 3.0). With so many moved, another matching of the atoms could give far fewer broken and new bonds. New bonds among the surface's own atoms: 14 La–O. These changes count from the rearranged start. Of the back bonds of the surface as it was first made it breaks fewer (13), so some may only undo that rearrangement. New bonds to the starting surface's terminal groups aren't counted, though those can take part.", "reaction_energies_eV (negative is downhill)": [{"reaction": "OH(surface) + HBr(g) → Br(surface) + H₂O(g)", "mean_from_the_starting_surface": {"r²SCAN+rVV10": -0.84, "RPBE": -0.98, "rev-vdW-DF2": -0.78, "HSE06": -0.97}, "methods_on_its_sign": "they agree", "mean_from_6_to_9_in_the_cell": {"r²SCAN+rVV10": -0.47, "RPBE": -1.3, "rev-vdW-DF2": -0.5, "HSE06": -0.96}}, {"reaction": "OH(surface) + 1/2 Br₂(g) → Br(surface) + 1/2 O₂(g) + 1/2 H₂(g)", "mean_from_the_starting_surface": {"r²SCAN+rVV10": 1.12, "RPBE": 0.91, "rev-vdW-DF2": 1.2, "HSE06": 1.1}, "methods_on_its_sign": "they agree"}], "taking_off_an_atom": {"about": "The energy to take one atom of the surface into the gas, alone or with ligands from within 5 Å. PET-MAD-S ranked up to 12 unlike atoms that have enough within that reach, mostly with only their own and the nearest others, and DFT relaxed what the easiest of those left behind. That had no further search, so each value is an upper bound on its reaction's energy in this cell. A lone atom was taken from a modified site. Bonds and moves are net changes, since a like atom can drop into the hole. Only these products were tried.", "from_this_surface": [{"leaves_as": "LaBr₃(g)", "its_unpaired_electrons_in_r²SCAN+rVV10": 0, "energy_eV": {"r²SCAN+rVV10": 6.53, "RPBE": 3.95, "rev-vdW-DF2": 5.96, "HSE06": 5.24}, "methods_on_the_sign": "they agree", "bonds_cut": {"La–O": 3, "La–Br": 6}, "net_bonds_gained_by_the_rest": {"La–O": 1, "La–Br": 1}, "its_ligands": "It had 3 of its 3 ligands already.", "atoms_tried": 4, "largest_move_of_the_rest_Å": 1.28}]}, "the_modified_layer": {"about": "All in r²SCAN+rVV10, as means over each group. For the surface's own atoms, two numbers are the values before and after the modification. Bonds are judged by distance. A back bond joins two of the starting surface's atoms, other than H and terminal groups, and counts as broken once it's 25% longer or another atom has gone into it. ICOHP (more negative for a stronger covalent bond, and not a bond energy) and the bond order ICOBI come from our DFT code's own, still provisional projection, and compare only between bonds of the same elements. Bader's charges are left out where their basins are in doubt. Löwdin's depend on the projection, and show only trends. An H on an anion can lie near enough to La to count as bonded to it, here and in the removals, which is only a contact.", "added_atoms": [{"atoms": "4 Br, bonded to 4 La, with at least one of those over 0.6 Å above it", "height_over_those_Å": 1.19, "Bader_charge_e": -0.77, "Löwdin_charge_e": -0.29, "Br–La": {"length_Å": 3.295, "range_Å": [3.15, 3.51], "ICOHP_eV": -1.52, "ICOBI": 0.24}}, {"atoms": "3 Br, bonded to 3 La", "height_over_those_Å": 0.81, "Bader_charge_e": -0.78, "Löwdin_charge_e": -0.4, "Br–La": {"length_Å": 3.249, "range_Å": [3.14, 3.29], "ICOHP_eV": -1.87, "ICOBI": 0.32}}, {"atoms": "2 Br, bonded to 2 La", "height_over_those_Å": 2.05, "Bader_charge_e": -0.74, "Löwdin_charge_e": -0.38, "Br–La": {"length_Å": 3.051, "range_Å": [3.02, 3.09], "ICOHP_eV": -2.63, "ICOBI": 0.49}}], "lowest_and_highest_added_atom_over_the_starting_top_Å": [-3.32, 2.14], "mean_distance_to_the_nearest_like_added_atom_Å": {"Br": 4.15}, "the_surface's_atoms": [{"atoms": "7 La, bonded to 1 Br of the added atoms", "rise_Å": 0.21, "Bader_charge_e": [2.11, 2.09], "change_of_Löwdin_charge_e": -0.04, "back_bonds_an_atom": {"before": 6.6, "kept": 4.7, "broken": 0.6, "lost_in_the_exchange": 1.3, "new": {"O": 0.7}}, "kept_back_bonds": {"to": "O", "length_Å": [2.466, 2.426], "ICOHP_eV": [-3.35, -3.65], "ICOBI": [0.466, 0.518]}}, {"atoms": "5 La, bonded to 2 Br of the added atoms", "rise_Å": 0.08, "Bader_charge_e": [2.1, 2.08], "change_of_Löwdin_charge_e": -0.06, "back_bonds_an_atom": {"before": 6.4, "kept": 4.0, "broken": 0.2, "lost_in_the_exchange": 2.2, "new": {"O": 0.6}}, "kept_back_bonds": {"to": "O", "length_Å": [2.445, 2.372], "ICOHP_eV": [-3.55, -4.01], "ICOBI": [0.493, 0.57]}}, {"atoms": "2 lifted La, bonded to 2 Br of the added atoms", "rise_Å": 2.92, "Bader_charge_e": [2.16, 2.16], "change_of_Löwdin_charge_e": 0.05, "back_bonds_an_atom": {"before": 7.0, "kept": 2.5, "broken": 1.5, "lost_in_the_exchange": 3.0, "new": {"O": 1.5}}, "kept_back_bonds": {"to": "O", "length_Å": [2.468, 2.379], "ICOHP_eV": [-3.43, -4.06], "ICOBI": [0.468, 0.598]}}, {"atoms": "2 lifted La, bonded to 4 Br of the added atoms", "rise_Å": 2.19, "Bader_charge_e": [2.15, 2.1], "change_of_Löwdin_charge_e": -0.08, "back_bonds_an_atom": {"before": 7.5, "kept": 3.0, "broken": 2.0, "lost_in_the_exchange": 2.5}, "kept_back_bonds": {"to": "O", "length_Å": [2.562, 2.375], "ICOHP_eV": [-2.76, -4.02], "ICOBI": [0.361, 0.611]}}], "broken_back_bonds_in_the_cell": 14}, "levels_eV": {"about": "The edges are the highest filled and lowest empty levels on the mesh, from the vacuum over the top face. The whole slab's are often states of its untreated back, so the upper half's take only levels with a third or more of their weight above about the starting slab's middle, and can jump by 1 eV or more as a level crosses that share. They are a thin slab's, which may be surface states, and aren't the bulk's ionisation energy or electron affinity.", "edges": {"r²SCAN+rVV10": {"before": {"whole_slab": [-4.64, -0.8], "upper_half": [-4.64, -0.8]}, "after": {"whole_slab": [-6.81, -2.8], "upper_half": [-7.03, -2.8]}}, "HSE06": {"before": {"whole_slab": [-5.26, -0.8], "upper_half": [-5.26, -0.8]}, "after": {"whole_slab": [-7.42, -2.38], "upper_half": [-7.62, -2.38]}}}, "rise_of_the_vacuum_level_over_the_held_atoms'_potential": {"r²SCAN+rVV10": 2.05, "RPBE": 1.98, "rev-vdW-DF2": 1.97, "HSE06": 2.05}}, "other_structures": {"others_that_r²SCAN+rVV10_relaxed_to_within_0.01_to_0.2_eV_a_cell": 3, "some_with_other_sites_or_bonds (which needn't be the next lowest)": [{"r²SCAN+rVV10_energy_above_this_one_eV_a_cell": 0.08, "added_atoms": "4 Br bonded to 3 La; 3 Br bonded to 4 La, with at least one of those over 0.6 Å above it; 2 Br bonded to 2 La. Broken bonds of the surface's own: 13. New ones: 14."}, {"r²SCAN+rVV10_energy_above_this_one_eV_a_cell": 0.21, "added_atoms": "4 Br bonded to 3 La; 2 Br bonded to 2 La; 2 Br bonded to 4 La, with at least one of those over 0.6 Å above it; 1 Br bonded to 5 La, with at least one of those over 0.6 Å above it. Broken bonds of the surface's own: 12. New ones: 13."}, {"r²SCAN+rVV10_energy_above_this_one_eV_a_cell": 0.3, "added_atoms": "3 Br bonded to 2 La; 2 Br bonded to 4 La, with at least one of those over 0.6 Å above it; 2 Br bonded to 5 La, with at least one of those over 0.6 Å above it; 1 Br bonded to 3 La; 1 Br bonded to 3 La, with at least one of those over 0.6 Å above it. Broken bonds of the surface's own: 11. New ones: 11."}]}, "structure": {"about": "Relaxed in r²SCAN+rVV10, in Cartesian Å, and without its 45 deepest atoms.", "cell": [[11.786, 0.0, 0.0], [-5.893, 10.207, 0.0], [0.0, 0.0, 32.0]], "added": ["Br 8.80 4.24 16.42", "Br 6.11 8.90 16.42", "Br 4.10 4.64 15.08", "Br 1.69 7.67 14.24", "Br 5.52 1.03 14.24", "Br -2.24 10.15 10.97", "Br -0.19 6.59 10.97", "Br 5.88 3.40 10.96", "Br 3.92 6.80 10.96"], "others": ["H -2.90 7.40 16.79", "O -2.38 7.70 16.04", "La -1.09 6.05 14.78", "La -3.17 9.64 14.78", "La 7.08 3.92 13.97", "La 4.97 7.58 13.97", "O 1.86 1.31 13.73", "O 0.10 4.36 13.73", "O -1.80 8.03 13.48", "O -2.71 5.21 13.30", "O -4.70 8.66 13.30", "O 6.39 5.96 13.23", "La 1.99 3.42 13.08", "H -1.12 8.43 12.92", "O 8.44 2.30 12.89", "O 4.24 9.57 12.89", "La 8.03 0.10 12.43", "La -3.64 6.97 12.11", "La -1.57 3.56 12.09", "La 0.34 0.26 12.09", "O 0.41 2.50 11.49", "H 1.52 3.15 10.60", "O 7.92 0.04 10.15", "O 2.27 3.58 10.11", "O 7.84 6.80 9.85", "O 9.77 3.45 9.84", "O 5.90 10.14 9.84", "La -0.05 2.24 8.76", "La 3.93 9.16 8.76", "La 7.94 2.22 8.76", "La 0.07 9.11 8.70", "La 5.96 5.71 8.68", "La 3.87 2.31 8.67", "La 1.97 5.60 8.67", "La -2.07 5.62 8.64", "La -4.03 9.01 8.64", "O 1.94 7.90 8.10", "O 5.85 1.13 8.10", "O -1.88 7.99 8.05", "O 2.01 1.15 8.03", "O 0.04 4.57 8.03", "O 3.96 4.55 8.03", "O 9.82 1.13 7.99", "O 7.77 4.48 7.98", "O 5.81 7.89 7.98"]}, "run_times": ["r²SCAN+rVV10 relaxation of the starting surface in our DFT code, with other functionals' single points, 2 runs (108 atoms): 783 to 1,994 s each on 16 vCPUs (AMD EPYC, Intel Xeon).", "r²SCAN+rVV10 relaxations of a gas in our DFT code, with other functionals' single points, 6 runs (2 to 4 atoms): 29 to 800 s each on 8 vCPUs (AMD EPYC).", "r²SCAN+rVV10 relaxations with the treatment undone, in our DFT code (108 atoms): 442 s on 16 vCPUs (AMD EPYC).", "HSE06 single points in our DFT code, from r²SCAN+rVV10's states (108 atoms): 1,208 s on 32 vCPUs (Intel Xeon).", "basin hopping on the learned potentials PET-MAD-XS and PET-MAD-S (1.6), 6 runs (99 atoms): 1,670 to 2,320 s each on 16 vCPUs (AMD EPYC).", "random changes to structures, with no calculation, 2 runs: 6 s each on 4 vCPUs (AMD EPYC).", "relaxations with a learned potential, and not DFT, 5 runs (99 atoms): 1 to 30 s each on one shared H100.", "r²SCAN+rVV10 relaxations of a coverage's candidates in our DFT code, with other functionals' single points, 2 runs (99 atoms): 2,908 to 8,294 s each on 16 vCPUs (Intel Xeon, Intel Xeon 6975P-C).", "r²SCAN+rVV10 relaxations of the surfaces that products leave behind, in our DFT code, with other functionals' single points (95 atoms): 1,656 s on 16 vCPUs (Intel Xeon).", "HSE06 single points in our DFT code, from r²SCAN+rVV10's states (99 atoms): 87 s on one H100."]}